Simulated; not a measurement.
{"formula": "MnVAsO6", "space_group": "P-31c", "property": "magnetic ordering temperature, exchange couplings and magnons", "method": {"name": "r²SCAN+U (U = 1.7 eV on Mn and 1 eV on V) fit to collinear orders' energies, with a classical Monte Carlo", "program": "The DFT code and UppASD 6.0.2", "known_error": "On oxides and fluorides with a U it was mostly too low, and came within a quarter of the measured ordering temperature for 7 of 9 in our first test but only 1 of 11 in a second, where it gave 0.1 to 2 times the measured one, and it was far too high for a ferromagnetic iodide."}, "notes": ["These values belong to the calculated collinear order, which may well not be the real one, and another order would have others.", "The couplings are from the energies of collinear orders, with the relaxed crystal held. 11 runs were made, in cells of up to 36 atoms. The k-meshes have 48 to 144 points.", "The Curie–Weiss temperature is much rougher than an ordering temperature, and can have the wrong sign where couplings compete.", "A coupling's neighbours are the number of such pairs that an atom of its first site has, on average.", "With the same couplings, quantum spins S would have mean-field and Curie–Weiss temperatures (S + 1)/S times as large as these classical ones.", "With a U the couplings and magnons may still be too strong. Classical spins order too low, which can hide that in the temperature.", "The remaining notes are on the crystal's structure and ground state.", "In our tests on oxides of divalent Mn or Ni, the gap in r²SCAN with a U was mostly too narrow, by up to 1.8 eV.", "r²SCAN+U can choose the wrong magnetic order, or give one to a crystal that really has none."], "caution": "Some of these results are doubtful; see the notes after them.", "structure": {"cell": {"a": 4.869, "c": 9.195}, "sites": [["Mn", "2b", 0, 0, 0], ["V", "2c", "1/3", "2/3", 0.25], ["As", "2d", "2/3", "1/3", 0.25], ["O", "12i", 0.0073, 0.371, 0.6395]], "relaxed_in": "r²SCAN+U (U = 1.7 eV on Mn and 1 eV on V)", "starting_structure": "a calculated one from the Alexandria database"}, "values": {"curie_temperature_K": 6.1, "mean_field_temperature_K": 7.9, "curie_weiss_temperature_K": 7.9, "model_keeps_the_order": true, "magnon_bandwidth_meV": 1.6, "spin_wave_stiffness_meV_Å2": 4.0, "exchange_stiffness_pJ_per_m": 0.08, "mean_spins_with_what_they_induce_μB": {"Mn": 5.0}, "chief_couplings": [{"pair": "Mn–Mn", "distance_Å": 4.6, "neighbours": 2, "J_meV": 0.45}, {"pair": "Mn–Mn", "distance_Å": 6.7, "neighbours": 6, "J_meV": 0.19}]}, "ground_state": {"method": "r²SCAN+U", "program": "dft", "energy_above_hull_meV_per_atom": 67, "magnetic_order": "ferromagnetic", "kind_of_order_is_decided_in_this_method": false}, "notes_on_the_results": {"notes": ["They are fitted to E = −Σ J e·e over pairs of unit vectors, so a positive J favours parallel spins. There are 4 couplings, out to 9.2 Å, which take in those of longer bonds. Of the couplings, 2 are too small to tell from none, and taken as none. The fit has no separate term for 2 bonds within that reach, the shortest at 6.70 Å, so their couplings are either missing or taken in by others. The fit misses the energies by 0.03 meV per spin, where those energies span 2.1 meV per spin. So large a misfit could hide weak couplings that matter, so the results are rough.", "All of one atom's couplings add up to: Mn +2.05 meV.", "In the model this order is stable against every small turn, so no spiral, canting or other order lies lower.", "The magnons are from linear spin-wave theory without anisotropy. Their stiffness is the geometric mean of three principal values that run from 2.7 to 8.7 meV Å².", "The remaining notes are on the crystal's structure and ground state.", "The magnetic order is undecided, since the lowest states are too close to rank with confidence.", "The gap depends on the order: in r²SCAN+U and on the same k-points, another state, with opposed spins and no net moment, has a gap that is 0.28 eV wider."]}, "run_times": {"this_property": ["r²SCAN+U single point, 10 runs (spin-polarised): from 12 s (18 atoms, 144 k-points) to 38 s (36 atoms, 48 k-points) on 16 vCPUs (AMD EPYC), summing to 3.6 min.", "r²SCAN+U single point (18 atoms, 144 k-points, spin-polarised): 20 s on 4 vCPUs (AMD EPYC).", "UppASD, classical Heisenberg Monte Carlo temperature scan with the model's ground state and spin waves (2 spins and 8 couplings per cell, supercells of some thousands of spins): 22 s on 16 vCPUs (AMD EPYC).", "Together these used 65 vCPU-minutes."]}}